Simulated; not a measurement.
{"material": "amorphous SiO₂/largely crystalline HfO₂ with an oxide layer of 75% Sr and 25% La", "family": "dipole layers between amorphous silica and largely crystalline hafnia", "design": {"dopant": "La", "codopant": "Sr", "share": 75}, "added_cations_1e14_per_cm2": {"La": 1.81, "Sr": 5.44}, "method": "Learned potentials made this structure. NEP89 quenched the two films, and PET-MAD relaxed them, and then, with every mass set to 25 u, melted the middle of the stack at 5000 K, held it at 3200 K for 4.5 ps, cooled it to 1400 K in 9 ps and then to 100 K, and relaxed it. r²SCAN at 500 eV (PAW, Γ point, dipole correction) then relaxed it for up to 12 steps, towards 0.12 eV/Å. Atoms tagged 0 stayed where the potentials put them, and those tagged 2 moved as one body. The undoped stacks' and crystalline oxides' values were calculated beforehand in the DFT code, with the same PAW files. A threshold shift is the vacuum step of a blank, which is the same stack with a layer of HfO₂, less this stack's.", "check_against_measurements": "This method missed its check: for six elements, differences between mean shifts were 0.32 V off, where 0.25 was allowed and predicting no change gives 0.44. That supports a large change's direction, and not its size. The other quantities are unchecked. Measured with Sr alone, in other stacks: the most negative of five caps of unknown dose (Kirsch et al., Applied Physics Letters, 2008), whose shifts were 0.25 to 0.6 V in size (Sivasubramani et al., VLSI Symposium 2007).", "limits": "There is no silicon channel, gate metal or fixed charge, and the layer was put at the interface by hand. The potentials have no explicit long-range electrostatics. PET-MAD's energies favour large dipoles more than r²SCAN's do, so it probably exaggerates differences between layers. The slab's free faces can set its gap. The melt's height is fixed by an assumed volume for each oxide, which the added thickness mostly repeats.", "note": "This is one small glass. Its step scatters from glass to glass by 0.6 to 1.2 V, depending on the layer, so only the mean of many is a prediction. A state's shares are as the DFT code divides it among the atoms, and another division would give other shares.", "zero_of_the_shifts": "The blank only adds HfO₂ to HfO₂, which should shift nothing, yet its vacuum step lies 0.26 ± 0.05 V from that of the stack with no layer, for an unknown cause. So the zero of these shifts is unsure by about that much, and those from the blank were mostly more negative than the measured ones.", "threshold_shift_of_all_cells_V": {"mean": -1.017, "standard_error": 0.077, "cells": 128, "mean_from_the_stack_with_no_layer": -0.752}, "r2SCAN": {"vacuum_step_hafnia_less_silica_eV": -1.32, "slab_gap_eV": 3.495, "highest_filled_state_shares": {"O": 0.94, "Si": 0.05, "Hf": 0.0, "Sr": 0.01, "La": 0.0}, "lowest_empty_state_shares": {"O": 0.52, "Si": 0.02, "Hf": 0.11, "Sr": 0.14, "La": 0.2}, "threshold_shift_V": -0.224, "largest_force_left_eV_per_angstrom": 0.364, "dopants": {"La": {"effective_coordination_number": 5.39, "oxygen_bond_angstrom": 2.39, "share_of_its_oxygens_on_Si": 0.5, "share_of_its_oxygens_on_Hf": 0.58}, "Sr": {"effective_coordination_number": 5.49, "oxygen_bond_angstrom": 2.497, "share_of_its_oxygens_on_Si": 0.64, "share_of_its_oxygens_on_Hf": 0.39}}, "Si_O_Si_bridges": 42, "oxygens_on_one_Si": 12, "O_O_bonds": 0}, "structure_from_the_learned_potentials": {"cell_angstrom": [10.5, 10.5, 29.0], "elements": "O Si Si Si O O O Si O O O O O O O Si O O Si Si O O Si O O Si O O Si O Si O Si O Si O O O Si O O O O O Si Si O O O Si O O O O Si O O Si O O O O O Si O Si O Si Si Si O O O O O Hf O Hf O O Hf Hf Hf Hf Hf O O O Hf O O O O Hf O Hf O O O O O O O O O O O O O Hf O Hf Hf O Hf Hf O O O O Hf Hf O O O Hf O O Hf O Hf Hf Hf O O O Hf O O O O Hf O O O Sr Sr O La Sr Sr O Sr O La O O Sr O O O", "tags": "11101010011010101100010010001110100001111110111101101010100001010011101011112111111121212122222122121222122212212221111121112221112222112212212111111111111111111", "positions_angstrom": [[9.854, 6.755, 13.587], [6.074, 9.504, 10.172], [0.693, 6.947, 12.535], [6.634, 8.382, 7.334], [3.923, 8.29, 13.939], [3.826, 2.789, 8.649], [7.181, 10.152, 11.19], [9.465, 2.589, 8.102], [0.504, 2.255, 7.638], [7.08, 6.322, 14.545], [9.524, 9.608, 12.371], [0.215, 10.23, 7.596], [2.094, 10.022, 14.742], [9.564, 5.928, 5.914], [4.791, 10.489, 10.236], [0.152, 10.073, 5.96], [0.143, 3.229, 11.935], [6.492, 3.107, 10.934], [8.408, 1.641, 5.665], [4.251, 2.934, 7.109], [5.741, 6.997, 7.336], [3.331, 2.163, 11.14], [5.97, 5.375, 7.257], [7.142, 5.053, 6.193], [6.451, 5.656, 11.29], [5.689, 0.572, 5.927], [8.088, 7.968, 6.791], [10.138, 7.206, 8.225], [7.969, 9.509, 12.466], [0.248, 7.285, 10.989], [5.94, 4.484, 10.248], [8.391, 1.663, 7.3], [3.194, 3.333, 10.017], [6.766, 9.087, 8.776], [2.854, 0.858, 5.973], [1.548, 0.157, 5.301], [4.211, 0.313, 5.257], [1.312, 0.829, 9.773], [9.817, 6.707, 9.777], [6.515, 2.817, 18.15], [4.289, 4.524, 10.45], [5.7, 8.004, 10.718], [1.684, 3.858, 9.895], [4.683, 4.481, 6.81], [7.036, 7.154, 11.15], [2.736, 9.257, 13.454], [7.459, 7.941, 12.52], [9.585, 2.607, 9.715], [3.076, 2.492, 6.048], [6.273, 2.629, 12.514], [9.922, 5.124, 10.043], [6.43, 4.784, 8.693], [8.265, 7.152, 10.104], [9.149, 4.119, 7.705], [8.701, 6.357, 14.806], [2.651, 0.53, 7.583], [3.089, 10.341, 12.28], [9.586, 7.378, 6.692], [9.504, 0.503, 5.266], [8.792, 3.213, 5.266], [6.974, 1.133, 5.076], [5.338, 1.282, 12.489], [6.045, 9.573, 6.421], [4.146, 0.811, 11.494], [5.433, 1.809, 6.964], [8.686, 4.574, 6.212], [7.63, 10.181, 14.002], [8.282, 1.213, 14.48], [0.112, 3.711, 10.435], [1.196, 0.878, 8.217], [7.638, 2.231, 13.358], [10.424, 8.464, 5.794], [8.446, 5.183, 20.018], [3.516, 0.055, 17.919], [3.101, 7.931, 18.541], [8.532, 6.643, 18.573], [10.185, 1.274, 22.108], [3.18, 3.987, 19.846], [4.866, 7.258, 16.682], [9.904, 2.559, 18.142], [4.896, 1.389, 18.614], [10.206, 3.89, 19.718], [10.247, 9.25, 19.845], [6.711, 9.356, 19.741], [6.685, 5.053, 23.497], [3.513, 2.956, 18.027], [4.936, 9.005, 23.861], [6.492, 0.218, 18.128], [4.936, 7.637, 22.391], [10.176, 5.407, 18.252], [3.181, 3.803, 21.911], [6.685, 6.521, 22.102], [10.188, 3.803, 21.914], [10.184, 5.052, 23.5], [3.183, 1.274, 22.106], [8.16, 1.596, 18.225], [4.932, 3.756, 23.862], [1.438, 9.002, 23.863], [6.782, 5.486, 18.093], [10.184, 6.522, 22.107], [5.092, 7.965, 20.204], [1.437, 3.755, 23.874], [1.434, 0.945, 23.924], [8.435, 0.948, 23.922], [4.89, 2.627, 20.265], [8.431, 6.2, 23.92], [6.692, 3.801, 21.914], [4.936, 0.946, 23.916], [5.021, 5.17, 20.05], [4.935, 2.387, 22.39], [6.692, 9.05, 21.908], [2.916, 4.623, 16.55], [1.434, 7.637, 22.388], [1.434, 6.198, 23.921], [8.436, 7.639, 22.389], [1.364, 6.589, 18.635], [8.296, 2.602, 20.155], [8.451, 7.926, 20.247], [10.259, 7.984, 18.296], [1.475, 2.691, 20.176], [10.185, 10.299, 23.494], [3.11, 9.453, 19.795], [4.902, 10.484, 20.101], [8.948, 4.834, 15.288], [3.187, 6.523, 22.106], [6.687, 10.302, 23.493], [10.187, 9.051, 21.907], [8.65, 10.437, 19.366], [6.709, 4.104, 19.789], [6.862, 8.009, 18.267], [1.434, 2.39, 22.397], [8.437, 2.391, 22.395], [3.184, 10.298, 23.493], [8.44, 3.757, 23.872], [1.828, 6.408, 16.543], [1.386, 7.91, 20.323], [3.184, 5.051, 23.498], [6.688, 1.273, 22.103], [1.408, 5.145, 20.038], [4.937, 6.199, 23.924], [8.438, 9.005, 23.864], [5.068, 6.704, 18.602], [3.184, 9.05, 21.906], [1.333, 10.377, 19.471], [7.817, 1.577, 16.0], [1.535, 1.562, 17.543], [0.537, 0.837, 11.861], [1.726, 3.295, 15.882], [3.068, 8.449, 16.304], [10.244, 9.22, 14.68], [6.641, 8.478, 15.765], [9.87, 1.171, 14.379], [4.246, 5.824, 13.098], [4.404, 4.828, 15.382], [6.624, 4.199, 15.571], [3.259, 5.471, 18.403], [1.42, 8.382, 12.963], [0.304, 3.905, 14.138], [5.652, 3.81, 13.368], [1.709, 5.764, 12.832], [8.882, 7.525, 15.935]]}, "structure_after_r2SCAN": {"cell_angstrom": [10.5, 10.5, 29.0], "elements": "O Si Si Si O O O Si O O O O O O O Si O O Si Si O O Si O O Si O O Si O Si O Si O Si O O O Si O O O O O Si Si O O O Si O O O O Si O O Si O O O O O Si O Si O Si Si Si O O O O O Hf O Hf O O Hf Hf Hf Hf Hf O O O Hf O O O O Hf O Hf O O O O O O O O O O O O O Hf O Hf Hf O Hf Hf O O O O Hf Hf O O O Hf O O Hf O Hf Hf Hf O O O Hf O O O O Hf O O O Sr Sr O La Sr Sr O Sr O La O O Sr O O O", "tags": "11101010011010101100010010001110100001111110111101101010100001010011101011112111111121212122222122121222122212212221111121112221112222112212212111111111111111111", "positions_angstrom": [[9.951, 6.836, 13.616], [6.198, 9.623, 10.162], [0.719, 6.963, 12.488], [6.634, 8.382, 7.334], [4.108, 8.579, 13.77], [3.826, 2.789, 8.649], [7.384, 10.247, 11.11], [9.465, 2.589, 8.102], [0.504, 2.255, 7.638], [7.214, 6.256, 14.162], [9.708, 9.651, 12.471], [0.215, 10.23, 7.596], [2.114, 10.305, 14.28], [9.564, 5.928, 5.914], [4.976, 10.671, 10.074], [0.152, 10.073, 5.96], [0.178, 3.228, 11.909], [6.478, 3.169, 10.89], [8.408, 1.641, 5.665], [4.251, 2.934, 7.109], [5.741, 6.997, 7.336], [3.377, 2.22, 11.114], [5.97, 5.375, 7.257], [7.142, 5.053, 6.193], [6.398, 5.767, 11.256], [5.689, 0.572, 5.927], [8.088, 7.968, 6.791], [10.138, 7.206, 8.225], [8.151, 9.652, 12.429], [0.228, 7.321, 10.968], [5.933, 4.551, 10.232], [8.391, 1.663, 7.3], [3.186, 3.376, 9.984], [6.766, 9.087, 8.776], [2.854, 0.858, 5.973], [1.548, 0.157, 5.301], [4.211, 0.313, 5.257], [1.309, 0.871, 9.774], [9.806, 6.715, 9.768], [6.526, 3.628, 17.819], [4.274, 4.591, 10.396], [5.753, 8.178, 10.813], [1.681, 3.9, 9.871], [4.683, 4.481, 6.81], [7.061, 7.253, 11.174], [2.819, 9.316, 13.191], [7.567, 8.097, 12.499], [9.568, 2.625, 9.709], [3.076, 2.492, 6.048], [6.232, 2.651, 12.444], [9.908, 5.137, 10.055], [6.43, 4.784, 8.693], [8.259, 7.169, 10.102], [9.149, 4.119, 7.705], [8.74, 6.398, 14.73], [2.651, 0.53, 7.583], [3.159, 10.26, 11.902], [9.586, 7.378, 6.692], [9.504, 0.503, 5.266], [8.792, 3.213, 5.266], [6.974, 1.133, 5.076], [5.372, 1.25, 12.415], [6.045, 9.573, 6.421], [4.213, 0.851, 11.339], [5.433, 1.809, 6.964], [8.686, 4.574, 6.212], [7.703, 10.382, 13.908], [8.334, 1.414, 14.402], [0.109, 3.716, 10.416], [1.196, 0.878, 8.217], [7.648, 2.392, 13.244], [10.424, 8.464, 5.794], [8.428, 6.02, 19.665], [3.487, 0.969, 17.626], [3.097, 8.849, 18.243], [8.457, 7.462, 18.152], [10.156, 2.139, 21.799], [3.144, 4.88, 19.532], [4.712, 7.857, 16.409], [9.87, 3.425, 17.89], [4.883, 2.265, 18.394], [10.178, 4.807, 19.408], [10.202, 10.071, 19.52], [6.675, 10.165, 19.443], [6.656, 5.918, 23.188], [3.583, 3.846, 17.781], [4.907, 9.87, 23.552], [6.463, 1.085, 17.977], [4.907, 8.502, 22.082], [10.177, 6.311, 17.936], [3.152, 4.667, 21.602], [6.656, 7.386, 21.793], [10.159, 4.667, 21.605], [10.155, 5.916, 23.191], [3.154, 2.138, 21.797], [8.175, 2.381, 18.004], [4.903, 4.62, 23.552], [1.408, 9.866, 23.554], [6.717, 6.306, 17.839], [10.155, 7.386, 21.798], [5.045, 8.823, 19.93], [1.408, 4.62, 23.564], [1.405, 1.809, 23.614], [8.406, 1.813, 23.613], [4.915, 3.51, 19.994], [8.402, 7.064, 23.611], [6.663, 4.665, 21.605], [4.907, 1.811, 23.606], [4.968, 6.022, 19.759], [4.906, 3.252, 22.081], [6.663, 9.915, 21.599], [2.957, 5.726, 16.172], [1.405, 8.501, 22.079], [1.405, 7.063, 23.612], [8.406, 8.503, 22.08], [1.335, 7.508, 18.286], [8.234, 3.447, 19.874], [8.437, 8.756, 19.896], [10.224, 8.926, 17.847], [1.466, 3.564, 19.855], [10.156, 11.163, 23.185], [3.07, 10.336, 19.53], [4.823, 11.347, 19.856], [8.962, 4.925, 15.317], [3.158, 7.387, 21.797], [6.658, 11.166, 23.184], [10.158, 9.916, 21.598], [8.632, 11.273, 19.143], [6.685, 4.94, 19.481], [6.761, 8.842, 17.941], [1.405, 3.254, 22.088], [8.408, 3.256, 22.086], [3.155, 11.163, 23.184], [8.411, 4.621, 23.563], [1.805, 7.53, 16.169], [1.327, 8.753, 19.99], [3.155, 5.915, 23.189], [6.66, 2.137, 21.794], [1.38, 6.032, 19.704], [4.908, 7.063, 23.614], [8.409, 9.87, 23.555], [5.05, 7.525, 18.347], [3.155, 9.915, 21.597], [1.283, 11.236, 19.188], [7.832, 1.989, 15.843], [1.537, 2.534, 17.432], [0.708, 0.889, 11.956], [1.777, 4.31, 15.768], [3.358, 9.559, 16.104], [10.416, 9.197, 14.915], [6.382, 8.352, 14.882], [9.928, 1.349, 14.377], [4.117, 5.854, 12.768], [4.524, 5.467, 15.095], [6.557, 4.324, 15.309], [3.18, 6.372, 18.084], [1.597, 8.296, 12.859], [0.259, 3.98, 14.091], [5.453, 3.764, 13.264], [1.667, 5.711, 12.722], [8.67, 7.625, 15.83]]}, "run_times": ["melt and quench of 2 cells with the learned potential PET-MAD, 64 runs (161 atoms): 2,054 to 5,359 s each on 4 vCPUs (AMD EPYC, Intel Xeon).", "r²SCAN relaxation, 128 runs (161 atoms): 134 to 1,491 s each on 16 vCPUs (AMD EPYC, Intel Xeon).", "HSE06 single point, 4 runs (161 atoms): 350 to 534 s each on 16 vCPUs (AMD EPYC)."]}